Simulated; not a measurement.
{"formula": "Mg4ZnSe5", "space_group": "R3m", "property": "piezoelectric response", "method": {"name": "r²SCAN+rVV10, from the Berry phases and stresses of strained cells, the Born charges and the vibrations at Γ, at 0 K, with the response to a field in r²SCAN", "program": "dft", "known_error": "In our tests of r²SCAN on three crystals like wurtzite, d₃₃ was 2 to 20% from the measured one, and a soft crystal's coefficients, or those whose electrons' and atoms' parts largely cancel, can be much further off."}, "notes": ["The coefficients are the independent ones of one domain, in Voigt's notation, with x along a and y in the plane of a and b. e is for a held strain, and d for a free crystal.", "The remaining notes are on the crystal's structure and ground state.", "The gap in r²SCAN+rVV10 is typically 20 to 30% too narrow, by our tests."], "structure": {"cell": {"a": 4.146, "c": 50.966}, "sites": [["Mg", "3a", 0, 0, 0], ["Mg", "3a", 0, 0, 0.1979], ["Mg", "3a", 0, 0, 0.4011], ["Mg", "3a", 0, 0, 0.5989], ["Zn", "3a", 0, 0, 0.7994], ["Se", "3a", 0, 0, 0.1475], ["Se", "3a", 0, 0, 0.3508], ["Se", "3a", 0, 0, 0.5486], ["Se", "3a", 0, 0, 0.7514], ["Se", "3a", 0, 0, 0.9497]], "relaxed_in": "r²SCAN+rVV10", "starting_structure": "a calculated one from the Alexandria database"}, "values": {"largest_longitudinal_e_C_per_m2": 0.24, "largest_longitudinal_d_pC_per_N": 4.4, "largest_shear_d_pC_per_N": 8.0, "size_of_hydrostatic_d_pC_per_N": 0.1, "largest_longitudinal_g_mV_m_per_N": 67.2, "largest_thickness_coupling_k2_percent": 1.0, "largest_shear_thickness_coupling_k2_percent": 2.3, "largest_clamped_film_e31f_C_per_m2": 0.23, "largest_harvesting_figure_GPa": 0.8, "e_C_per_m2": {"e15": 0.14, "e22": 0.15, "e31": 0.12, "e33": -0.23}, "d_pC_per_N": {"d15": 6.6, "d22": 2.3, "d31": 2.1, "d33": -4.1}, "elastic_constants_GPa": {"C11": 84.3, "C12": 40.2, "C13": 35.1, "C33": 92.3, "C44": 15.5, "C14": -7.6}}, "ground_state": {"method": "r²SCAN+rVV10", "program": "dft", "energy_above_hull_meV_per_atom": 30, "magnetic_order": "none"}, "notes_on_the_results": {"notes": ["The longitudinal e is largest in size along (x, y, z) = (0.00, 0.93, 0.36), at +0.24 C/m². Of that, −0.55 comes from the electrons with the atoms held, and +0.79 from the atoms' shifts.", "A plate's most nearly longitudinal thickness vibration has a coupling k² of up to 1.0%, with the plate's normal along (x, y, z) = (0.00, 0.93, 0.37). Along it, the static permittivity with the cell held is 7.3, and the stiffness against stretching is 89 GPa. A shear thickness vibration's k² is up to 2.3%, with the normal along (x, y, z) = (0.00, 0.56, 0.83). Its motion is along (x, y, z) = (0.00, 0.84, −0.54), with an e of 0.20 C/m² in size and a stiffness at zero field of 27.7 GPa. The static permittivity along that normal is 7.1.", "In a film that its substrate holds in the plane, the transverse coefficient e₃₁,f, which is the charge on its faces for a stretch in the plane, is up to 0.23 C/m² in size, with the film's normal along (x, y, z) = (0.00, 0.94, 0.35). With that normal, e₃₁,f is −0.23 C/m² for a stretch along (x, y, z) = (0.00, −0.35, 0.94), against −0.19 for one across that. Of the −0.23, +0.49 comes from the electrons with the atoms held, and −0.72 from the atoms' shifts. The harvesting figure e₃₁,f²/ε is up to 0.8 GPa, with the normal along (x, y, z) = (0.00, 0.94, 0.35), where the film's relative permittivity is 7.4.", "In size, the largest longitudinal d is 4.4 pC/N, along (x, y, z) = (0.00, 0.92, 0.40). The largest voltage coefficient g of a plate with electrodes on its faces, which is d over the free crystal's permittivity, both along its normal, is 67.2 mV m/N, along (x, y, z) = (0.00, 0.91, 0.41). The largest shear coefficient of any cut is 8.0 pC/N in size, with the field along a, and the shear in a plane that contains the field. The hydrostatic coefficient, which is the polarisation that an equal pressure on all sides gives, is 0.1 pC/N in size. For a field along the polar axis, in whichever sense gives the larger result, the least of the three principal strain coefficients is −2.1 pC/N."]}, "run_times": {"this_property": ["r²SCAN+rVV10 finite-difference Γ-point phonons with their ground state (10 atoms, 100 k-points): 72 s on 16 vCPUs (AMD EPYC).", "r²SCAN DFPT permittivity and Born charges with their ground state (10 atoms, 100 k-points, 100-point k-mesh for the density and further k-points of its own for the field's response): 2.4 min on 4 vCPUs (Intel Xeon Platinum 8488C).", "r²SCAN+rVV10 single point with Berry-phase polarisation (10 atoms, 6×6×6 k-mesh): 1.8 min on 4 vCPUs (Intel Xeon).", "r²SCAN+rVV10 single point with Berry-phase polarisation, 4 runs (10 atoms, 6×6×6 k-mesh): 47 to 53 s each on 16 vCPUs (AMD EPYC), summing to 3.3 min.", "Together these used 89 vCPU-minutes."]}}